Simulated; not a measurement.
{"formula": "AuPSe", "space_group": "Pca2_1", "property": "band gap", "method": {"name": "HSE06, without phonons or spin–orbit coupling, but for the values that name the coupling", "program": "dft", "known_error": "In our tests on 27 semiconductors to which it gave under 1 eV, HSE06 missed the measured gap by 0.2 eV on average."}, "notes": ["HSE06's band edges were sought on its k-mesh, at points where the ground state's bands lie at or near their edges, and where its own levels pointed to a narrower gap. So a place that symmetry doesn't fix is usually taken from those bands, and is only rough.", "The change that spin–orbit coupling makes to the gap is from HSE06 made self-consistent with it.", "Coordinates of k are in the reciprocal axes of the conventional cell."], "values": {"band_gap_eV": 0.71, "gap_type": "indirect", "valence_top_at": "near k = (0, 0, 0.3)", "conduction_bottom_at": "near k = (0, 0.5, 0.33)", "least_direct_gap_eV": 1.11, "least_direct_gap_at": "near k = (0, 0.5, 0.36)", "band_gap_with_spin_orbit_eV": 0.72, "least_direct_gap_with_spin_orbit_eV": 1.13}, "structure": {"cell": {"a": 7.961, "b": 5.852, "c": 5.685}, "sites": [["Au", "4a", 0.0022, 0.2317, 0], ["P", "4a", 0.0927, 0.1363, 0.3881], ["Se", "4a", 0.0931, 0.6418, 0.0922]], "relaxed_in": "r²SCAN+rVV10", "starting_structure": "a calculated one from the Alexandria database"}, "ground_state": {"method": "r²SCAN+rVV10", "program": "dft", "energy_above_hull_meV_per_atom": 61, "band_gap_eV": 0.38, "band_gap_with_spin_orbit_eV": 0.38, "magnetic_order": "none"}, "run_times": {"this_property": ["HSE06 single point with band energies, 2 runs (12 atoms): 17 s (3×3×3 k-mesh, bands at 3 k-points) and 41 s (64 k-points, bands at 5 k-points) on 16 vCPUs (AMD EPYC).", "HSE06+SOC single point with band energies (12 atoms, 3×3×3 k-mesh, bands at 3 k-points): 92 s on 32 vCPUs (AMD EPYC).", "Together these used 65 vCPU-minutes."]}}